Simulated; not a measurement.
{"step": "H2* → 2 H*", "covered_by": "CH2CHCHCH2*, 2 in the cell, or 1.8 a nm²", "face": "Mo(110)", "about": "Part of a network of reactions for the thermal atomic layer deposition of Mo on itself. The slab was cut from the crystal at rev-vdW-DF2's lattice (a = 3.149 Å), and is 6.7 Å thick, with its lowest 50% of atoms held. In rev-vdW-DF2's tests of this slab with Cl, CO and an adatom, a finer k-mesh than the energies' moved an energy of adsorption by up to 0.03 eV (1.5%), a wider cell (where the site was the same) by 0.02 eV (0.8%), and more held layers by 0.02 eV (0.9%), where the percentages are of those energies' mean size. ", "method": "Plane-wave PAW DFT in our DFT code. rev-vdW-DF2 made the structures and vibrations, from starts that learned potentials proposed, and r²SCAN+rVV10, optB88-vdW and RPBE are single points on those structures. optB88-vdW is close kin to rev-vdW-DF2, so their agreement shows little. RPBE has no dispersion, so it binds large fragments too weakly, to the slab and to each other. A star marks what is adsorbed. Energies are electronic, with no zero-point energy unless they say so. PET-MAD ran with D3 dispersion. The slab is Mo64, with its lowest 32 atoms held, in a cell of 1.12 nm² by 22.5 Å, with a dipole correction. Its k-mesh is 2×2 shifted for structures and 3×3 for energies, which are extrapolated from a Gaussian smearing of 0.2 eV. Each energy had a search for lower electronic states. rev-vdW-DF2's also tested for a magnet, and the other methods have spin only where it found one. In a bond or a structure the slab's atoms are marked (s) and the layer's (l), and z is from the slab's highest atom under the layer alone. Atoms count as bonded within 1.22 times the sum of their covalent radii plus 0.1 Å, and hollows of different stacking aren't told apart. Wavenumbers are with the slab held still, so by the reduced mass the stretch of a bond to one of its atoms is too low, by up to about half where that atom is much the lighter. The layer is held still too, so the stretch of a heavy atom's bond to one of its light atoms can be several times too low. The layer's copies are spectators, and whatever the equation names is added to them. Every structure has that same count, which stay whole on the slab but are arranged anew, and its energy is taken against the layer alone, as its own search arranged it, which needn't be the lowest way. What is added can squeeze the spectators into the rest of a small cell, which can cost more than on a wide face at this coverage. Only a metal atom that is added, bare or in a complex, may bond to spectators, and not if one of its ligands is their like. Any other bond to one counts as another species, and so as another step. Whether such a layer would form, or last at a process's temperature, isn't tested here. Each reactant and product is at its lowest found, in a cell of its own with the whole layer. But H2* was sought by landing the free molecule, so a lower form may lie behind a barrier. A path may pass through such a form, and the values still count from the given one.", "the_layer_alone_in_rev-vdW-DF2": {"copies_by_their_bonds": {"C to 2 Mo (×4); H to 1 Mo": 1, "C to 1 Mo; C to 2 Mo (×2); C to 3 Mo; H to 1 Mo (×2)": 1}}, "search": "The learned potential PET-MAD began 18 scans and 40 guesses with the bonds half made, tried tops in 112 further arrangements of the spectators, and refined the lowest. DFT tried 4 of its lowest paths, and a lower one may exist. Moves between sites, of the spectators too, are taken to be faster than the step.", "known_errors": ["Against 15 barriers of small molecules on Ru, Rh, Ir and NiAl, derived from measurements (three are those of functionals that match molecular beams, one of them RPBE), the mean absolute error was 0.41 eV (46% of the mean size) in rev-vdW-DF2, 0.50 (55%) in r²SCAN+rVV10, 0.35 (39%) in optB88-vdW and 0.16 (18%) in RPBE. On average rev-vdW-DF2 put the 7 from the gas 0.56 eV (77%) too low, the 5 splittings on the surface 0.29 eV (31%) too low and the 3 recombinations 0.28 eV (22%) too high. In rev-vdW-DF2, 29 differences between them of over 0.2 eV (0.87 on average) were 58% off, and 86% had the right sign. So rev-vdW-DF2 missed our pass mark (0.2 eV and 25%, with differences under 50% off and 85% right in sign). RPBE met it. Trends between faces are barely tested. No measured case had a halogen, a precursor or a large ligand, or was on Mo or a silicide.", "That check is of clean faces. Among spectators only two values were checked, water's binding among O on Ru and CO's barrier to burning among O on Rh (with 0.44 of a layer, against the measured 0.5), and the mean absolute error was 0.18 eV (20% of the mean size) in rev-vdW-DF2, 0.33 (37%) in r²SCAN+rVV10, 0.18 (21%) in optB88-vdW and 0.27 (30%) in RPBE. These are too few for a pass.", "A lower arrangement may exist. A fragment that is no step's reactant has seldom had such a start.", "Of 161 random states and tops on covered faces, a search twice as long from another seed found one lower by over 0.1 eV for 29 (18%), by 1.12 eV at most, and only a higher one for 25. It found one for 1 of the 2 that had none.", "In 14 random cases with no spin in the narrower cells, VASP's r²SCAN+rVV10 gave the saddles' heights over their two ends within 0.008 eV of this program's on average (1.0% of their mean size), and 0.04 eV at worst."], "outcome": "The top is a saddle that was converged on DFT's forces, with a negative curvature along its mode. DFT relaxations from its two sides gave the structures before and after it. Those could stop at 0.05 eV/Å, so either may be a shelf and no true minimum.", "top_above_the_reactants_eV": {"covered": {"rev-vdW-DF2": 0.17, "r²SCAN+rVV10": 0.18, "optB88-vdW": 0.16, "RPBE": 0.13, "range": "0.05 eV, 31% of their mean size (0.02 eV without RPBE)"}}, "top_above_the_free_molecule_eV": {"covered": {"rev-vdW-DF2": -0.32, "r²SCAN+rVV10": -0.45, "optB88-vdW": -0.25, "RPBE": -0.09, "range": "0.36 eV, 130% of their mean size (0.20 eV without RPBE)", "signs": "agree"}, "clean": {"rev-vdW-DF2": -0.33, "r²SCAN+rVV10": -0.45, "optB88-vdW": -0.27, "RPBE": -0.14}}, "top_above_the_products_eV": {"covered": {"rev-vdW-DF2": 1.33, "r²SCAN+rVV10": 1.51, "optB88-vdW": 1.26, "RPBE": 1.15, "range": "0.36 eV, 27% of their mean size (0.25 eV without RPBE)"}, "clean": {"rev-vdW-DF2": 1.08, "r²SCAN+rVV10": 1.18, "optB88-vdW": 1.08, "RPBE": 1.02}}, "reaction_energy_eV": {"covered": {"rev-vdW-DF2": -1.16, "r²SCAN+rVV10": -1.33, "optB88-vdW": -1.11, "RPBE": -1.02, "range": "0.31 eV, 27% of their mean size (0.22 eV without RPBE)", "signs": "agree"}}, "rise_of_the_top_from_the_clean_face_eV": {"rev-vdW-DF2": 0.02, "r²SCAN+rVV10": 0.0, "optB88-vdW": 0.02, "RPBE": 0.05, "range": "0.05 eV, of values near zero (0.02 eV without RPBE)", "signs": "too near zero to tell"}, "entrance": "PET-MAD pressed the molecule through the layer onto the slab and lifted it off in several ways, and DFT relaxed only the highest point of the lowest one or two, with the height of its centre held and springs that keep its bonds from stretching far, which can raise it. A point whose layer then moved by over 0.8 Å is passed over, so the easiest way in may be lower. It lay 4.7 Å from the slab, and at -0.06 eV against the free molecule in rev-vdW-DF2. So no clear barrier over the gas was seen, but the potential may hide one further in.", "rates": {"about": "By transition-state theory, at kT/h over the highest in free energy of the top and the two sides, with no tunnelling, diffusion or count of equivalent paths. Where two fragments meet, a constant is per site, and is to be multiplied by both coverages. The adsorbate's atoms vibrate harmonically on a rigid slab, with imaginary modes and those under 50 cm⁻¹ raised to that, which understates the entropy of what is loosely bound. They leave out the layer's own vibrations and the entropy of its arrangements.", "°C": [200, 300, 400], "forward": {"rev-vdW-DF2_zero_point_change_to_the_top_eV": -0.08, "rev-vdW-DF2_prefactor_over_the_top_at_300_°C_per_s": "8.5e+12", "log10_rate_constant_per_s": {"rev-vdW-DF2": [11.9, 12.1, 12.3], "r²SCAN+rVV10": [11.8, 12.0, 12.2], "optB88-vdW": [12.0, 12.2, 12.4], "RPBE": [12.3, 12.5, 12.6], "range": [0.5, 0.5, 0.4], "range_without_RPBE": [0.2, 0.2, 0.2]}}, "backward": {"rev-vdW-DF2_zero_point_change_to_the_top_eV": -0.07, "rev-vdW-DF2_prefactor_over_the_top_at_300_°C_per_s": "3.5e+13", "log10_rate_constant_per_s": {"rev-vdW-DF2": [0.0, 2.5, 4.2], "r²SCAN+rVV10": [-1.9, 0.9, 2.9], "optB88-vdW": [0.8, 3.1, 4.7], "RPBE": [2.0, 4.1, 5.6], "range": [3.9, 3.2, 2.7], "range_without_RPBE": [2.7, 2.2, 1.8]}}, "from_the_gas": {"about": "Of an ideal gas that is trapped at every collision, and then either leaves or takes this step, on 15 sites a nm². It assumes a free way to where the path begins, which may be a ready hole in the layer, so the real chance may be orders of magnitude lower.", "collisions_per_site_and_s_at_10_Pa": [57000.0, 52000.0, 48000.0], "log10_chance_per_collision_if_the_way_in_is_free": {"rev-vdW-DF2": [0.0, 0.0, 0.0], "r²SCAN+rVV10": [0.0, 0.0, 0.0], "optB88-vdW": [0.0, 0.0, -0.1], "RPBE": [-0.4, -0.5, -0.6], "range": [0.4, 0.5, 0.6], "range_without_RPBE": [0.0, 0.0, 0.1]}}}, "in_rev-vdW-DF2": {"apart": {"H2*": "H to 1 Mo (×2)", "H*": "H to 3 Mo"}, "along_the_path": {"before": {"eV_against_the_top_on_the_structures_mesh": -0.07, "parting_H1–H2_Å": 0.89, "bonded": "H to 1 Mo (×2)"}, "top": {"eV_against_the_top_on_the_structures_mesh": 0.0, "parting_H1–H2_Å": 1.08, "bonded": "H to 1 Mo (×2)"}, "after": {"eV_against_the_top_on_the_structures_mesh": -1.13, "parting_H1–H2_Å": 2.78, "bonded": "H to 3 Mo (×2)"}}, "at_the_top": {"bonds_to_the_slab_Å": {"H1–Mo(s)": [1.82], "H2–Mo(s)": [1.8]}, "bader_charge_e": -0.35, "bader_charges_e": {"H1": -0.17, "H2": -0.18}, "work_function_eV": {"the_layer_alone": 3.87, "with_it": 3.85}, "wavenumbers_cm-1": "836i 240 288 516 1595 1709", "to_the_nearest_spectators_Å": ["H2–C(l) 2.92", "H1–H(l) 3.40"], "structure_Å": "H1 0.00 0.00 1.50; H2 1.06 -0.11 1.68; Mo(s) 0.88 0.15 -0.09; C(l) 0.83 -3.02 1.88; H(l) -3.12 -0.98 2.42"}}, "run_times": ["a search for a fragment's layers with the learned potential PET-MAD (114 atoms): 840 s on 16 vCPUs (AMD EPYC).", "anneals by molecular dynamics, and relaxations with a learned potential, and not DFT (84 atoms): 120 s on one shared H100.", "relaxations with a learned potential, and not DFT (84 atoms): 2 s on one shared H100.", "rev-vdW-DF2 relaxation of a slab in our DFT code, 4 runs (84 atoms): 75 to 103 s each on 16 vCPUs (AMD EPYC).", "rev-vdW-DF2 single point on a slab in our DFT code, with a search for lower electronic states, 4 runs (84 to 86 atoms): 33 to 390 s each on 16 vCPUs (AMD EPYC).", "a search for a fragment's poses with the learned potential PET-MAD (66 atoms): 113 s on 16 vCPUs (AMD EPYC).", "a search for a step's saddles with the learned potential PET-MAD, 2 runs (66 to 86 atoms): 154 to 566 s each on 16 vCPUs (AMD EPYC).", "a search for a fragment's poses among spectators with the learned potential PET-MAD (86 atoms): 452 s on 16 vCPUs (Intel Xeon).", "rev-vdW-DF2 search for a saddle and its ends in our DFT code, with the learned potential PET-MAD choosing the steps (86 atoms): 906 s on 16 vCPUs (AMD EPYC).", "r²SCAN+rVV10 single point on a slab in our DFT code, with a search for lower electronic states, 2 runs (84 to 86 atoms): 206 to 233 s each on 16 vCPUs (AMD EPYC).", "optB88-vdW single point on a slab in our DFT code, with a search for lower electronic states, 2 runs (84 to 86 atoms): 70 to 117 s each on 16 vCPUs (AMD EPYC, Intel Xeon).", "RPBE single point on a slab in our DFT code, with a search for lower electronic states, 2 runs (84 to 86 atoms): 57 to 65 s each on 16 vCPUs (AMD EPYC, Intel Xeon).", "rev-vdW-DF2 force constants of an adsorbate by finite differences in our DFT code (86 atoms): 145 s on 16 vCPUs (AMD EPYC)."]}